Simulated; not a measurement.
{"material": "amorphous Hf₅₄Sc₄₆ oxide", "nominal_atomic_percent": {"Hf": 19.49, "O": 63.9, "Sc": 16.61}, "how_its_cells_were_made": "The learned potential PET-MAD-S 1.6 cooled 6 melts of about 97 atoms (starting temperature 4100 to 4500 K) at 89 to 290 K/ps, with its pressure corrected to DFT's, to 45% of their starting temperature, and then to 300 K in a few ps. VASP, in r²SCAN+rVV10 without spin, then relaxed each glass's atoms and volume at 0 K. Springs kept the hot anions from pairing. So fast a quench leaves more disorder than a real glass has, and the composition may really crystallise or unmix.", "cell": "Number 1 of 6. One cell's values scatter about the glass's.", "atoms_in_the_cell": {"Hf": 19, "O": 62, "Sc": 16}, "structure": {"method": "A learned potential's quench, last relaxed in r²SCAN+rVV10 by our DFT code.", "cubic_cell_side_angstrom": 10.711, "positions_angstrom": {"Hf": [[5.18, 7.39, 0.49], [0.56, 2.34, 9.6], [1.55, 0.62, 4.24], [7.44, 5.07, 2.23], [10.36, 1.17, 6.66], [4.22, 9.97, 6.41], [2.8, 4.97, 0.4], [4.07, 1.75, 8.95], [5.92, 4.89, 9.08], [10.25, 4.3, 1.11], [2.18, 4.44, 3.87], [8.33, 8.07, 0.83], [6.88, 4.56, 5.33], [4.01, 6.5, 5.64], [7.96, 9.44, 6.48], [6.32, 8.35, 4.02], [5.6, 10.64, 1.44], [2.94, 8.08, 2.86], [8.32, 1.16, 10.25]], "O": [[5.96, 6.38, 5.05], [1.55, 9.46, 3.19], [3.98, 3.11, 10.61], [4.25, 9.05, 1.59], [8.58, 3.48, 5.97], [4.69, 0.18, 10.2], [7.44, 5.21, 7.69], [4.39, 5.82, 10.07], [3.12, 2.6, 7.37], [2.2, 6.33, 6.75], [0.36, 2.95, 7.63], [9.89, 2.15, 0.31], [6.9, 6.68, 10.0], [8.8, 3.58, 2.33], [10.51, 0.61, 8.74], [3.44, 0.43, 5.08], [4.26, 8.36, 4.34], [3.55, 4.42, 5.46], [5.95, 2.86, 5.9], [1.36, 3.41, 0.5], [0.29, 7.42, 4.83], [1.38, 8.0, 8.73], [6.8, 1.49, 0.79], [8.18, 8.23, 4.88], [4.28, 8.34, 9.63], [10.63, 1.82, 4.75], [1.13, 9.48, 0.18], [9.52, 8.58, 2.33], [4.36, 1.33, 2.13], [9.58, 8.71, 7.49], [8.41, 5.41, 4.18], [7.53, 0.1, 8.73], [0.79, 4.34, 5.4], [3.11, 10.5, 8.06], [2.09, 5.12, 9.06], [2.23, 1.26, 10.1], [1.01, 5.93, 0.68], [2.52, 2.44, 4.06], [6.16, 4.02, 3.41], [6.58, 9.09, 0.21], [3.97, 8.08, 6.93], [8.46, 2.53, 8.68], [6.67, 7.15, 2.15], [9.18, 10.06, 0.22], [6.41, 4.46, 0.62], [9.05, 6.1, 1.45], [10.08, 6.1, 7.65], [0.43, 4.52, 2.9], [6.71, 9.87, 2.86], [3.36, 3.99, 2.15], [5.34, 0.6, 7.51], [6.9, 8.36, 7.79], [4.73, 5.6, 7.57], [0.83, 10.49, 5.99], [2.77, 6.38, 3.97], [3.5, 6.68, 1.45], [6.12, 9.66, 5.6], [5.78, 2.92, 8.72], [8.48, 0.65, 6.31], [1.04, 1.04, 2.26], [9.48, 7.61, 9.94], [10.09, 4.44, 9.73]], "Sc": [[9.29, 4.18, 7.79], [10.48, 9.35, 9.33], [5.29, 3.08, 1.58], [0.52, 7.55, 6.72], [0.1, 10.07, 1.69], [2.56, 2.04, 1.42], [3.32, 6.85, 8.47], [8.22, 7.02, 8.4], [1.97, 4.32, 7.04], [9.54, 7.14, 3.75], [2.84, 9.82, 9.86], [4.03, 2.43, 5.55], [5.93, 9.66, 9.05], [7.03, 1.84, 7.37], [9.86, 3.67, 4.3], [0.39, 6.25, 9.54]]}}, "density": {"method": "The volume that VASP's r²SCAN+rVV10 gave after the learned potential's quench.", "known_error": "It was 4% from the measured density (root mean square) in 45 oxide glasses and dense films.", "g_per_cm3": 6.9}, "thermal_conductivity": {"method": "Calculated by the harmonic theory of Allen and Feldman, in r²SCAN+rVV10 without spin, by our plane-wave PAW DFT code. That relaxed the cell's atoms again at its volume, to 0.003 eV/Å, and found its force constants by perturbation theory, at 500 eV and Γ. They were interpolated to 4×4×4 wavevectors, with the long-ranged forces of the Born charges. A mode's diffusivity sums its couplings to the others by the heat flux, and we gave that sum's delta function a Gaussian's standard deviation of 1.2 meV, which is four spacings of the lower half of the modes. The modes have Bose–Einstein statistics, and the structure is frozen at every temperature. Anharmonicity, the long free paths of sound waves, any electrons' heat and a film's interfaces are left out.", "known_error": "It usually reads low, and it failed its check on films. For about 55 bulk oxide glasses at room temperature, it gave a median 0.8 of the measured value, and 0.65 to 1.1 for eight in ten. About a quarter of those were measured as diffusivities, which we multiplied by our own heat capacities. For 19 oxide and nitride films the median was 0.8 too, but that range was 0.5 to 1.6, and it predicted the changes between one laboratory's films no better than assuming none. In–Zn and In–Ga–Zn oxides read 0.45 to 0.75, and no oxide of Hf or Zr could be checked. Other temperatures are nearly unchecked, and the cold values can be much lower still, as Si₃N₄'s was at 100 K.", "at_300_k_w_per_m_k": 0.821, "along_x_y_and_z_at_300_k_w_per_m_k": [0.831, 0.818, 0.813], "by_temperature_w_per_m_k": {"100 K": 0.38, "150 K": 0.546, "200 K": 0.67, "250 K": 0.758, "300 K": 0.821, "400 K": 0.897, "500 K": 0.939, "600 K": 0.964}}, "dielectric_response": {"method": "Perturbation theory in r²SCAN+rVV10 by our DFT code, on a shifted 2×2×2 mesh, with the ions' part from the harmonic modes at Γ. One soft mode can dominate that part in a cell.", "known_error": "These weren't themselves checked against measurements. In 356 oxide cells both constants were a median 2% above those of a method in VASP, whose static constant erred by about 25% against measured oxides. That one was 1.6 to 1.8 times too high for five of nine films with much La or Zr, and only 0.4 to 0.6 of the four highest measured constants, those of Nb₂O₅, SrTa₂O₆, LaLuO₃ and a bismuth borate.", "electronic_dielectric_constant": 4.19, "static_dielectric_constant": 19.0, "mean_born_charges_e": {"Hf": 4.87, "O": -2.46, "Sc": 3.73}}, "notes_on_the_results": {"remarks": ["2 of the 6 melts showed Bragg peaks at first, and ended amorphous only when cooled again, faster."]}, "run_times": ["r²SCAN+rVV10 relaxation, perturbation theory with a field and Allen–Feldman sums in our DFT code (97 atoms): 660 s on 16 vCPUs (AMD EPYC)."]}